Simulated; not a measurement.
{"formula": "Ti4C2AsS", "space_group": "P-6m2", "property": "Bader charges", "method": {"name": "r²SCAN, with Bader's analysis of the density", "program": "our DFT code", "known_error": "In our tests on over 100 crystals, our DFT code's and VASP's mean charges of an element differed by 0.01 e in the median, and by about 0.3 e at most, in perchlorates, where our DFT code's match a calculation with all the electrons."}, "notes": ["Sites are numbered by element in the order of the structure's list, and are given only where an element's atoms differ by 0.05 e or more.", "A Bader charge is not an oxidation state: in a salt it's usually smaller, and in an alloy it also counts how the atoms share the space.", "Our own script averages the atoms' charges, and gives any maximum of the density on a bond between two like atoms of a non-metal or metalloid to those atoms.", "Electrons between the atoms, as in an electride, count as an atom's unless the density has a maximum there."], "values": {"mean_charges_e": {"Ti": 1.63, "C": -2.02, "As": -1.19, "S": -1.3}, "charges_of_unlike_sites_e": {"Ti1": 1.66, "Ti2": 1.6}, "mean_basin_volumes_Å3": {"Ti": 8.8, "C": 13.7, "As": 21.1, "S": 19.1}}, "structure": {"cell": {"a": 3.205, "c": 11.57}, "sites": [["Ti", "2g", 0, 0, 0.3535], ["Ti", "2h", "1/3", "2/3", 0.1591], ["C", "2i", "2/3", "1/3", 0.2564], ["As", "1a", 0, 0, 0], ["S", "1d", "1/3", "2/3", 0.5]], "relaxed_in": "r²SCAN", "starting_structure": "a calculated one from the Open Quantum Materials Database"}, "ground_state": {"method": "r²SCAN", "program": "our DFT code", "energy_above_hull_meV_per_atom": 8, "magnetic_order": "none"}, "run_times": {"this_property": ["Our DFT code, r²SCAN single point with Bader charges (8 atoms, 1,125 k-points): 24 s on 4 vCPUs (AMD EPYC)."]}}